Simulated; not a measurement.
{"formula": "CaCo2Ge2", "space_group": "P4/nmm", "property": "relaxed structure and formation energy", "method": {"name": "r²SCAN", "program": "dft", "known_error": "On magnetic metals in our tests, it missed measured formation enthalpies by 0.08 eV per atom and volumes by 2% on average. Its competing phases and elements may have used any of our builds. Put on one zero, their energies agreed within 0.13 meV per atom in nine of ten, but about one magnetic run in fifty ended in another state."}, "notes": ["A learned potential took the relaxation's first steps, and DFT finished it. No distortion of lower symmetry was looked for, except any that an order of spins or orbitals brings, so the crystal may be unstable against one.", "The hull is built from a list of measured and predicted phases of these elements, in the same method. Most of those were relaxed by a learned potential and then loosely by DFT, which in a few left the potential's cell as it was.", "In our tests the cohesive energies of 22 transition metals missed by 0.4 eV per atom on average, and a compound carries its elements' errors in proportion.", "The states at the Fermi level are averaged over about 0.1 eV.", "A label such as Co1 counts that element's sites, in the structure's order.", "The formation energy is relative to fcc Ca, ferromagnetic fcc Co (lower in r²SCAN than its usual form) and diamond Ge.", "r²SCAN puts the magnetic metals Cr, Fe and Co too low in energy beside many of their compounds, so one that has been made can seem unstable, most of all where that element is among its competing phases. In our tests, the formation energies of CoSb, Co₂P, Zr₂Co, HfCo₂, FeGe, FeSi and Cr₃Si lay about 0.1 to 0.2 eV per atom above measured ones, but those of Pt's alloys with Cr or Fe (CrPt₃, FePt, FePt₃ and Fe₃Pt) lay about as far below.", "r²SCAN can give a metal moments that are too large, or that the real one lacks, and can choose the wrong order."], "caution": "Some of these results are doubtful; see the notes after them.", "values": {"formation_energy_eV_per_atom": -0.298, "energy_above_hull_meV_per_atom": 100, "cohesive_energy_eV_per_atom": 4.16, "band_gap_eV": 0.0, "states_at_fermi_level_per_eV_per_atom": 0.62, "unenhanced_sommerfeld_coefficient_mJ_per_K2_per_mol_of_atoms": 1.47, "density_g_per_cm3": 6.27, "volume_Å3_per_atom": 16.05, "magnetic_order": "antiferromagnetic", "kind_of_order_is_decided_in_this_method": true, "net_moment_μB_per_formula_unit": 0.0, "dimensions_of_bonding": 3, "is_polar": false, "nearest_neighbours_Å": {"Co–Ge": 2.37, "Ca–Ge": 3.11}, "neighbours": {"Ca": "8 Ge (4 at 3.11 and 4 at 3.17 Å) and 8 Co (4 at 3.12 and 4 at 3.16 Å) [1 more Ge at 3.66 Å]", "Co1": "4 Ge at 2.39 Å, 4 Co at 2.88 Å and 4 Ca at 3.16 Å", "Co2": "5 Ge (4 at 2.37 and 1 at 2.39 Å) and 4 Ca at 3.12 Å", "Ge1": "4 Co at 2.37 Å, 4 Ge at 2.88 Å and 4 Ca at 3.17 Å [distorted cuboctahedron]", "Ge2": "5 Co at 2.39 Å and 4 Ca at 3.11 Å [1 more Ca at 3.66 Å]"}, "lowest_mixture_of_other_formulas": [{"formula": "CaGe", "space_group": "Cmcm", "share_of_atoms": 0.4, "formation_energy_eV_per_atom": -0.757, "structure_is_from": "the Materials Project"}, {"formula": "CoGe", "space_group": "Pnma", "share_of_atoms": 0.4, "formation_energy_eV_per_atom": -0.104, "structure_is_by_analogy": true}, {"formula": "Co", "share_of_atoms": 0.2}], "energy_above_that_mixture_meV_per_atom": 47}, "structure": {"origin_choice": 2, "cell": {"a": 4.072, "c": 9.679}, "sites": [["Ca", "2c", 0.25, 0.25, 0.2494], ["Co", "2a", 0.75, 0.25, 0], ["Co", "2c", 0.25, 0.25, 0.6252], ["Ge", "2b", 0.75, 0.25, 0.5], ["Ge", "2c", 0.25, 0.25, 0.8716]], "relaxed_in": "r²SCAN", "before_relaxation": {"source": "a calculated one from the Alexandria database", "space_group": "P4/nmm", "origin_choice": 2, "cell": {"a": 4.081, "c": 9.712}, "sites": [["Ca", "2c", 0.25, 0.25, 0.248], ["Co", "2a", 0.75, 0.25, 0], ["Co", "2c", 0.25, 0.25, 0.628], ["Ge", "2b", 0.75, 0.25, 0.5], ["Ge", "2c", 0.25, 0.25, 0.8742]]}}, "notes_on_the_results": {"notes": ["The crystal lies 100 meV per atom above another structure of this formula, one from the Materials Project in space group I4/mmm. That structure has a formation energy of −0.398 eV per atom and 15.9 Å³ per atom, and is listed with 5 atoms in its primitive cell. On its own mesh of k-points, that structure's gap is zero in r²SCAN. The Materials Project or the COD lists a sample in that space group.", "In its magnetic order, a distortion strains the crystal by up to 0.2%, which is averaged out in the structure that is given."]}, "run_times": {"relaxation_and_ground_state": ["The learned potential PET-OMat, first guess at the structure, which DFT may not use (10 atoms): 7 s on 4 vCPUs (Intel Xeon).", "r²SCAN single point, 12 runs: from 10 s (10 atoms, 216 k-points, light settings) to 85 s (20 atoms, 98 k-points, spin-polarised, light settings) on 4 vCPUs (Intel Xeon), summing to 6.0 min.", "r²SCAN single point, 7 runs (spin-polarised): from 9 s (20 atoms, 100 k-points, light settings) to 73 s (20 atoms, 288 k-points) on 16 vCPUs, summing to 5.2 min.", "r²SCAN relaxation, 6 runs (spin-polarised): from 13 s (10 atoms, 256 k-points, 5 steps) to 78 s (20 atoms, 128 k-points, 5 steps) on 16 vCPUs (Intel Xeon), summing to 3.3 min.", "r²SCAN single point with band energies (20 atoms, 288 k-points, bands at 144 k-points, spin-polarised): 3.6 min on 16 vCPUs (Intel Xeon).", "Together these used 3.7 vCPU-hours."]}}